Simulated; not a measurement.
{"step": "Ti(C6H6)* → Ti* + C6H6*", "abbreviations": {"C6H6": "benzene, C6H6"}, "face": "C54-TiSi₂(111)", "about": "Part of a network of reactions for the thermal atomic layer deposition of TiSi2 on itself. The slab was cut from the crystal at rev-vdW-DF2's lattice (a = 4.805, b = 8.267, c = 8.541 Å), and is 6.9 Å thick, with its lowest 42% of atoms held and Si outermost. In rev-vdW-DF2 it had the lowest surface energy of 26 endings of 9 low-index faces that aren't polar, each in its smallest cell, at chemical potentials midway between those of the film's equilibria with its two neighbouring solids. In rev-vdW-DF2's tests of this slab with Cl, CO and an adatom, a finer k-mesh than the energies' moved an energy of adsorption by up to 0.01 eV (1.1%), a wider cell (where the site was the same) by 0.006 eV (0.5%), and more held layers by 0.04 eV (3.5%), where the percentages are of those energies' mean size. The film is taken to be this form of the crystal, though it may grow in another, or be amorphous.", "method": "Plane-wave PAW DFT in our DFT code. rev-vdW-DF2 made the structures and vibrations, from starts that learned potentials proposed, and r²SCAN+rVV10, optB88-vdW and RPBE are single points on those structures. optB88-vdW is close kin to rev-vdW-DF2, so their agreement shows little, and RPBE has no dispersion, so it binds large fragments too weakly. A star marks what is adsorbed. Each fragment is alone in its cell on a clean face, where a film that grows is crowded and rough. Energies are electronic, with no zero-point energy unless they say so. The slab is Ti24Si48, with its lowest 30 atoms held, in a cell of 1.36 nm² by 25 Å, with a dipole correction. Its k-mesh is 2×2 shifted for structures and 3×3 for energies, which are extrapolated from a Gaussian smearing of 0.2 eV. Each energy had a search for lower electronic states. rev-vdW-DF2's also tested for a magnet, and the other methods have spin only where it found one. Wavenumbers are with the slab held still, so by the reduced mass the stretch of a bond to one of its atoms is too low, by up to about half where that atom is much the lighter. Reactants and products are each at their lowest found, and apart, from runs that aren't among those timed here. Atoms count as bonded within 1.22 times the sum of their covalent radii plus 0.1 Å, and hollows of different stacking aren't told apart.", "search": "The learned potential PET-MAD began 64 scans, and refined the lowest. Another learned potential climbed from 32 copies of the lowest tops. DFT tried 3 of the lowest paths, and a lower one may exist. Moves between sites and conformers are taken to be faster than the step. One calculator jumped between all these structures, which is the likely cause of any warning on its trajectory's energy.", "known_errors": ["Against 15 barriers of small molecules on Ru, Rh, Ir and NiAl, derived from measurements (three are those of functionals that match molecular beams, one of them RPBE), the mean absolute error was 0.41 eV (46% of the mean size) in rev-vdW-DF2, 0.50 (55%) in r²SCAN+rVV10, 0.35 (39%) in optB88-vdW and 0.16 (18%) in RPBE. On average rev-vdW-DF2 put the 7 from the gas 0.56 eV (77%) too low, the 5 splittings on the surface 0.29 eV (31%) too low and the 3 recombinations 0.28 eV (22%) too high. In rev-vdW-DF2, 29 differences between them of over 0.2 eV (0.87 on average) were 58% off, and 86% had the right sign. So rev-vdW-DF2 missed our pass mark (0.2 eV and 25%, with differences under 50% off and 85% right in sign). RPBE met it. Trends between faces are barely tested. No measured case had a halogen, a precursor or a large ligand, or was on Mo or a silicide.", "In all 26 whole reactions that were checked against tabulated enthalpies (of metal halides, carbonyls and RuO₄), all four methods put the way from the gaseous precursor to the film too far uphill, by a mean 1.6 to 1.9 eV a molecule (47% to 57% of the mean size). Their spread doesn't show this error, and how it's shared among the steps is unknown.", "A random 162 steps were searched again on PET-MAD alone, about three times as hard and from another seed. In rev-vdW-DF2 its top was over 0.1 eV lower (about 14% of a typical barrier) in 24, and that much higher in 11. Only 10 of the lower ones were converged saddles that lead to the products, and those were at most 0.5 eV lower.", "As a test of the program alone, VASP made r²SCAN+rVV10 single points on the same structures for 1099 steps of smaller fragments without spin. Its barriers differed from our DFT code's by a mean 0.004 eV (0.6% of their mean size), and by at most 0.03."], "outcome": "On the lowest proposed path DFT couldn't converge this step's saddle, so the barrier is only an estimate, which may be too high or too low. The top is no stationary point: DFT relaxed it with its reacting coordinates held where PET-MAD's path was highest, and with springs on any other bond within the adsorbate that was about to part. ", "reaction_energy_eV": {"rev-vdW-DF2": 1.49, "r²SCAN+rVV10": 1.49, "optB88-vdW": 1.38, "RPBE": 1.14, "range": "0.35 eV, 25% of their mean size (0.11 eV without RPBE)", "signs": "agree"}, "in_rev-vdW-DF2": {"apart": {"Ti(C6H6)*": "Ti to 4 Si and 1 Ti", "Ti*": "Ti to 4 Si and 2 Ti", "C6H6*": "no bond to the slab"}, "at_the_top": {"bonds_to_the_slab_Å": {"Ti1–Ti(s)": [2.52, 3.23], "Ti1–Si(s)": [2.56, 2.57, 2.64, 2.67]}, "own_bonds_Å": {"C2–C4": 1.4, "C4–C6": 1.4, "C6–C8": 1.4, "C8–C10": 1.4, "C2–C12": 1.4, "C10–C12": 1.4}, "bader_charge_e": 0.94, "bader_charges_e": {"Ti1": 0.96, "C2": -0.05, "C4": -0.02, "C6": -0.02, "C8": -0.02, "C10": -0.02, "C12": -0.03}, "work_function_eV": {"clean": 4.68, "with_it": 4.2}, "d_band_centre_of_the_bonded_atoms_when_clean_eV": 1.08, "moment_of_the_cell_μB": 0.72, "largest_move_of_a_slab_atom_Å": 0.17}}, "run_times": ["a search for a fragment's poses with the learned potential PET-MAD (85 atoms): 719 s on 16 vCPUs (AMD EPYC).", "a search for a step's saddles with the learned potential PET-MAD (85 atoms): 1,430 s on 16 vCPUs (AMD EPYC).", "rev-vdW-DF2 search for a saddle and its ends in our DFT code, with the learned potential PET-MAD choosing the steps, 2 runs (85 atoms): 1,111 to 3,079 s each on 16 vCPUs (AMD EPYC).", "rev-vdW-DF2 relaxation of a slab in our DFT code (72 atoms): 25 s on 16 vCPUs (AMD EPYC).", "rev-vdW-DF2 single point on a slab in our DFT code, with a search for lower electronic states, 3 runs (72 to 85 atoms): 14 to 272 s each on 16 vCPUs (AMD EPYC).", "r²SCAN+rVV10 single point on a slab in our DFT code, with a search for lower electronic states, 2 runs (72 to 85 atoms): 85 to 389 s each on 16 vCPUs (AMD EPYC).", "optB88-vdW single point on a slab in our DFT code, with a search for lower electronic states, 2 runs (72 to 85 atoms): 27 to 258 s each on 16 vCPUs (AMD EPYC, Intel Xeon).", "RPBE single point on a slab in our DFT code, with a search for lower electronic states, 2 runs (72 to 85 atoms): 19 to 202 s each on 16 vCPUs (AMD EPYC, Intel Xeon).", "searches for saddles and their ends with a learned potential, and not DFT (85 atoms): 18 s on one shared H100.", "rev-vdW-DF2 force constants of an adsorbate by finite differences in our DFT code, 3 runs (85 atoms): 448 to 1,066 s each on 16 vCPUs (AMD EPYC, Intel Xeon)."]}